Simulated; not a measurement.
{"formula": "TiNiAuAl", "space_group": "F-43m", "property": "plasma frequency and Fermi velocity", "method": {"name": "r²SCAN", "program": "The DFT code and BoltzTraP2 26.3.1", "known_error": "In our tests on 28 metals, its plasma frequencies missed the measured ones by 13% in the median and were mostly too high, most of all in the magnets Fe and FeSn, at 1.7 and 2.6 times the measured."}, "notes": ["BoltzTraP2 interpolated the bands from 120 irreducible k-points. The sums over the Fermi surface are at 300 K, without spin–orbit coupling. The plasma frequency is Drude's, unscreened. All electrons are taken to have one mean free path λ, which isn't calculated. Correlations that make electrons heavier are left out."], "structure": {"cell": {"a": 6.154}, "sites": [["Ti", "4a", 0, 0, 0], ["Ni", "4c", 0.25, 0.25, 0.25], ["Au", "4d", 0.75, 0.75, 0.75], ["Al", "4b", 0.5, 0.5, 0.5]], "relaxed_in": "r²SCAN", "starting_structure": "a calculated one from the Alexandria database"}, "values": {"plasma_frequency_eV": 4.54, "rms_fermi_velocity_1e5_m_per_s": 4.45, "resistivity_times_mean_free_path_1e-16_ohm_m2": 11.1}, "ground_state": {"method": "r²SCAN", "program": "dft", "energy_above_hull_meV_per_atom": 105, "magnetic_order": "none"}, "notes_on_the_results": {"notes": ["On their own k-mesh, these sums have 0.58 states per eV and atom at the Fermi level."]}, "run_times": {"this_property": ["r²SCAN single point with band energies, 3 runs (4 atoms, 9×9×9 k-mesh): from 10 s (bands at 56 k-points) to 22 s (bands at 320 k-points) on 4 vCPUs (Intel Xeon), summing to 44 s.", "BoltzTraP2, band interpolation and Boltzmann transport, 2 runs (4 atoms, 4 bands): 9 s (56 irreducible k-points) and 10 s (120 irreducible k-points) on 4 vCPUs (AMD EPYC).", "Together these used 4.2 vCPU-minutes."]}}